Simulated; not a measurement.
{"formula": "Mo2GeC", "space_group": "P6_3/mmc", "property": "electric field gradients and quadrupole couplings", "method": {"name": "r²SCAN", "program": "dft", "known_error": "In our tests on 74 crystals, 83 quadrupole couplings of various elements lay typically 10% from the measured ones, and within 25% four times in five, though small ones can be far off."}, "notes": ["The gradients are for atoms at rest. Vzz is the tensor's principal value of largest size. A coupling is the size of eQVzz/h, for the isotope's tabulated quadrupole moment Q (Stone, IAEA, INDC(NDS)-0833, 2021)."], "caution": "Some of these results are doubtful; see the notes after them.", "structure": {"cell": {"a": 3.139, "c": 12.443}, "sites": [["Mo", "4f", "1/3", "2/3", 0.5898], ["Ge", "2c", "1/3", "2/3", 0.25], ["C", "2a", 0, 0, 0]], "relaxed_in": "r²SCAN", "starting_structure": "a calculated one from the Open Quantum Materials Database"}, "values": {"sites": {"Mo": {"Vzz_1e21_V_per_m2": 0.39, "asymmetry": 0.0, "isotope": "95Mo", "quadrupole_coupling_size_MHz": 0.205, "highest_NQR_line_MHz": 0.061}, "Ge": {"Vzz_1e21_V_per_m2": -15.5, "asymmetry": 0.0, "Vzz_axis": "along c", "isotope": "73Ge", "quadrupole_coupling_size_MHz": 73.4, "highest_NQR_line_MHz": 12.2}, "C": {"Vzz_1e21_V_per_m2": 0.34, "asymmetry": 0.0}}}, "ground_state": {"method": "r²SCAN", "program": "dft", "energy_above_hull_meV_per_atom": 96, "magnetic_order": "none"}, "notes_on_the_results": {"notes": ["By Löwdin's projections, Ge's p orbital along the axis of Vzz holds 1.13 electrons, and the two across it 0.83 each on average. These counts move charge from anions to cations, so they compare only between sites with like neighbours, and to about 0.03 electron. In our tests such counts followed large changes of a gradient, but not always those of about 10%.", "At Mo and C, a coarser mesh of k-points may change the gradient by up to a quarter, or by 0.04 × 10²¹ V/m² where it is small."]}, "run_times": {"this_property": ["r²SCAN single point with electric field gradients (8 atoms, 4,732 k-points): 8 s on 16 vCPUs (AMD EPYC).", "r²SCAN single point with electric field gradients (8 atoms, 2,000 k-points): 8 s on 4 vCPUs (AMD EPYC).", "r²SCAN single point (8 atoms, 1,024 k-points): 13 s on 4 vCPUs (AMD EPYC).", "Together these used 3.5 vCPU-minutes."]}}